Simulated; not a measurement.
{"formula": "Rb2LiGdCl6", "space_group": "Fm-3m", "property": "Bader charges", "method": {"name": "r²SCAN+rVV10, with Bader's analysis of the density", "program": "our DFT code", "known_error": "In our tests on over 100 crystals, our DFT code's and VASP's mean charges of an element differed by 0.01 e in the median, and by about 0.3 e at most, in perchlorates, where our DFT code's match a calculation with all the electrons."}, "notes": ["A Bader charge is not an oxidation state: in a salt it's usually smaller, and in an alloy it also counts how the atoms share the space.", "Our own script averages the atoms' charges, and gives any maximum of the density on a bond between two like atoms of a non-metal or metalloid to those atoms.", "The remaining notes are on the crystal's structure and ground state.", "The gap of a halide in r²SCAN+rVV10 is typically 25 to 35% too narrow, by our tests.", "r²SCAN+rVV10 can choose the wrong magnetic order, or give one to a crystal that really has none."], "caution": "The crystal's structure or ground state is in some doubt; see the notes after the results.", "structure": {"cell": {"a": 10.303}, "sites": [["Rb", "8c", 0.25, 0.25, 0.25], ["Li", "4a", 0, 0, 0], ["Gd", "4b", 0.5, 0.5, 0.5], ["Cl", "24e", 0.244, 0, 0]], "relaxed_in": "r²SCAN+rVV10", "starting_structure": "a calculated one from the Materials Project"}, "values": {"mean_charges_e": {"Rb": 0.89, "Li": 0.91, "Gd": 2.07, "Cl": -0.79}, "mean_basin_volumes_Å3": {"Rb": 29.2, "Li": 3.5, "Gd": 15.6, "Cl": 32.7}}, "ground_state": {"method": "r²SCAN+rVV10", "program": "our DFT code", "energy_above_hull_meV_per_atom": 16, "magnetic_order": "ferromagnetic", "kind_of_order_is_decided_in_this_method": false}, "notes_on_the_results": {"notes": ["The remaining notes are on the crystal's structure and ground state.", "The magnetic order is undecided, since the lowest states are too close to rank with confidence. The spins lie 7.3 Å or more apart and hardly couple, so they would be paramagnetic at all but the lowest temperatures."]}, "run_times": {"this_property": ["Our DFT code, r²SCAN+rVV10 single point with Bader charges (10 atoms, 6×6×6 k-mesh, spin-polarised): 26 s on 4 vCPUs (AMD EPYC)."]}}